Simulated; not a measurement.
{"reaction": "YCp3(CO) → YCp3 + CO", "what": "Loss of CO from carbonyltris(cyclopentadienyl)yttrium as a neutral molecule, in the gas", "ligands": {"Cp": "cyclopentadienyl", "CO": "carbonyl"}, "about": "Each species is calculated as one uncharged molecule in vacuum, in its lowest form found, whatever its form in a real solid, liquid or vapour. Molecules are chosen to fill series, and some have never been made.", "series": ["Loss of L from YCp3L as a neutral molecule, in the gas"], "method": {"program": "The DFT code, in Gaussian basis sets, with all electrons and scalar relativity (X2C).", "structures": "Shapes, conformers and spins were searched with the learned potential OrbMol-v2. The lowest few of each spin were then relaxed in PBE0-D3(BJ), which also gave the harmonic vibrations. That used x2c-TZVPPall on C and H, and the energies' basis on other atoms.", "energies": "Single points on those structures, each with a search for lower electronic states, in x2c-TZVPPall (quadruple zeta from K on) with added diffuse functions, and with no counterpoise correction. Open shells are unrestricted, and so is a singlet where that lowers it. Each species has the spin that is lowest in ωB97M-V, which is the main method. ωB97M(2) is a double hybrid.", "CCSD(T)": "On restricted Hartree–Fock orbitals, in x2c-TZVPPall, plus MP2's change on going to x2c-QZVPPall with added diffuse functions. Hf to Hg instead have cc-pwCVTZ-PP and cc-pwCVQZ-PP, with core potentials. The valence is correlated, with any shells just under it, and the rest is frozen. It isn't extrapolated to a complete basis.", "thermal_terms": "An ideal gas at 1 bar, of rigid rotors with PBE0-D3(BJ)'s unscaled harmonic vibrations. The entropy of modes under about 100 cm⁻¹ is damped by Grimme's formula. Only one conformer counts, so entropies and free energies of floppy molecules are rough. All the methods share these terms, and the spin–orbit shift.", "charges_and_bond_orders": "Intrinsic charges and spin populations come from the DFT code's own form of intrinsic atomic orbitals, and bond orders are Wiberg–Mayer indices in similar orbitals.", "spin_orbit_coupling": "Its shift is that of self-consistent two-component PBE0, in a triple-zeta basis with spin–orbit core potentials on heavy atoms. A light degenerate radical has its first-order lowering instead, and a free F, Cl or Br atom has its hydride's shift plus that lowering (an atom's from the DFT code's built-in PBE atom)."}, "check_against_measurements": "This reaction counts as unchecked, as the check had too few cases like it. On 25 measured binding enthalpies of neutral ligands (mostly CO on transition metals, and amines and ethers on group 13), ωB97M-V is off by a mean of 13 kJ/mol (12%), and misses the marks that were set beforehand.", "check_of_the_search": "Of 139 random reactions that were searched again, with 2.5 times the effort and other random starts, 0 of 263 species and 2 of 32 saddles came out over 4 kJ/mol lower. The largest fall in a barrier was 41 kJ/mol (13%). The reaction enthalpies moved by a mean of 0.1 kJ/mol (0.04%). That leaves out 1 whose repeat hadn't ended.", "products_less_reactants": {"enthalpy_at_298_K_kJ_per_mol": {"ωB97M-V": 38.8, "PBE0-D3(BJ)": 50.2, "r²SCAN-D4": 57.9, "ωB97M(2)": 43.0, "CCSD(T)": 40.7}, "agreement": "The 5 values agree on its sign. They span 19 kJ/mol, or 49% of ωB97M-V's.", "its_parts_kJ_per_mol": {"ωB97M-V electronic energy": 43.9, "spin–orbit shift": 0.0, "PBE0-D3(BJ) zero-point energy": -6.3, "heating to 298 K": 1.2}, "PBE0-D3(BJ)_entropy_at_298_K_J_per_mol_K": 141, "ωB97M-V_Gibbs_energy_at_1_bar_kJ_per_mol": {"298 K": -3, "500 K": -33, "700 K": -62}, "D3(BJ)_dispersion's_part_of_PBE0's_value_kJ_per_mol": 13.7}, "the_broken_bond_in_PBE0-D3(BJ)": {"ligand": "CO", "distances_Å": {"Y–C": 2.477}, "bond_order": 0.46, "relaxed_force_constant_N_per_m": 70, "ligand's_intrinsic_charge_e": 0.11, "ligand's_Bader_charge_e": -0.09, "electronic_energy_to_part_the_unrelaxed_fragments_kJ_per_mol": 61, "their_relaxation_afterwards_kJ_per_mol": {"the rest": -6, "the ligand": 0}}, "ceilings_on_the_rate": {"method": "A rough ceiling, as no path was searched: the equilibrium constant, times the rate at which the two products would rejoin if every collision of hard spheres 5 Å across did so, and at most kT/h. A barrier to rejoining, a change of spin or the need to line up makes the real rate lower, perhaps by powers of ten. It's the forward rate alone, in the high-pressure limit, so a small molecule at a reactor's pressure can be far slower, and a surface far faster. The rates aren't checked against measurements, and an error of 10 kJ/mol changes one 8-fold at 300 °C. The methods share their entropies, whose error can be tenfold too, and isn't in the spread.", "200 °C": {"log10_of_the_rate_per_s": {"ωB97M-V": 13.0, "PBE0-D3(BJ)": 11.8, "r²SCAN-D4": 11.0, "ωB97M(2)": 12.6, "CCSD(T)": 12.9}, "spread_across_methods_in_powers_of_ten": 2.0, "at the cap that kT/h sets": ["ωB97M-V"]}, "300 °C": {"log10_of_the_rate_per_s": {"ωB97M-V": 13.1, "PBE0-D3(BJ)": 12.8, "r²SCAN-D4": 12.1, "ωB97M(2)": 13.1, "CCSD(T)": 13.1}, "spread_across_methods_in_powers_of_ten": 1.0, "at the cap that kT/h sets": ["ωB97M-V", "ωB97M(2)", "CCSD(T)"]}, "400 °C": {"log10_of_the_rate_per_s": {"ωB97M-V": 13.1, "PBE0-D3(BJ)": 13.1, "r²SCAN-D4": 12.8, "ωB97M(2)": 13.1, "CCSD(T)": 13.1}, "spread_across_methods_in_powers_of_ten": 0.3, "at the cap that kT/h sets": ["ωB97M-V", "PBE0-D3(BJ)", "ωB97M(2)", "CCSD(T)"]}}, "species": [{"species": "YCp3(CO)", "name": "carbonyltris(cyclopentadienyl)yttrium", "formula": "C16H15OY", "spin": "singlet", "starts_relaxed": {"by the learned potential": 48, "by DFT, until clearly higher": 2}, "in_PBE0-D3(BJ)": {"bonds_to_the_centre": [{"ligand": "Cp", "count": 3, "binds": "by 5 of its 5 possible donor atoms", "distances_Å": {"Y–C": [2.67, 2.671, 2.69, 2.718, 2.724]}, "sum_of_those_bonds'_orders": 0.97, "ligand's_intrinsic_charge_e": -0.39}, {"ligand": "CO", "count": 1, "distances_Å": {"Y–C": 2.477}, "bond_order": 0.46, "relaxed_force_constant_N_per_m": 70, "ligand's_intrinsic_charge_e": 0.11}], "angles_degrees": {"C–Y–Cp": [95], "Cp–Y–Cp": [119]}, "centre's_charge_e": {"intrinsic": 1.05, "Bader": 1.92}, "dipole_moment_D": 0.68, "highest_filled_level_eV": -5.61, "orbital_gap_eV": 4.11, "zero_point_energy_kJ_per_mol": 680.8, "entropy_at_298_K_J_per_mol_K": 541, "strongest_harmonic_infrared_bands_[cm⁻¹,km/mol]": [[272, 56], [792, 405], [806, 261], [1036, 44], [2203, 401]], "atoms_Å": "Y 0.000 0.000 0.000; C 2.383 1.162 0.456; C 2.328 0.049 1.306; C 2.373 -1.117 0.506; C 2.492 -0.716 -0.837; C 2.480 0.687 -0.876; H 2.376 2.198 0.759; H 2.263 0.072 2.383; H 2.373 -2.134 0.870; H 2.563 -1.371 -1.690; H 2.602 1.297 -1.759; C -0.280 1.583 2.199; C -0.801 0.318 2.528; C -1.986 0.127 1.779; C -2.174 1.254 0.968; C -1.112 2.157 1.225; H 0.610 2.029 2.612; H -0.400 -0.364 3.263; H -2.629 -0.737 1.829; H -2.993 1.419 0.284; H -1.004 3.145 0.803; C -2.185 -1.235 -1.059; C -1.352 -2.241 -0.536; C -0.188 -2.303 -1.337; C -0.288 -1.317 -2.328; C -1.527 -0.650 -2.153; H -3.153 -0.952 -0.679; H -1.583 -2.889 0.297; H 0.631 -2.992 -1.205; H 0.435 -1.112 -3.102; H -1.929 0.121 -2.794; C -0.137 1.910 -1.571; O -0.199 2.778 -2.284"}}, {"species": "YCp3", "name": "tris(cyclopentadienyl)yttrium", "formula": "C15H15Y", "spin": "singlet", "starts_relaxed": {"by the learned potential": 32, "by DFT, until clearly higher": 1}, "in_PBE0-D3(BJ)": {"bonds_to_the_centre": [{"ligand": "Cp", "count": 3, "binds": "by 5 of its 5 possible donor atoms", "distances_Å": {"Y–C": [2.656, 2.656, 2.673, 2.674, 2.71]}, "sum_of_those_bonds'_orders": 0.99, "ligand's_intrinsic_charge_e": -0.42}], "angles_degrees": {"Cp–Y–Cp": [120]}, "centre's_charge_e": {"intrinsic": 1.26, "Bader": 1.95}, "dipole_moment_D": 0.0, "highest_filled_level_eV": -5.59, "orbital_gap_eV": 4.24, "zero_point_energy_kJ_per_mol": 661.1, "entropy_at_298_K_J_per_mol_K": 484, "strongest_harmonic_infrared_bands_[cm⁻¹,km/mol]": [[229, 22], [281, 79], [793, 476], [804, 174], [1041, 89]], "atoms_Å": "Y 0.000 0.000 0.000; C 0.052 1.535 2.188; C -0.805 2.228 1.315; C -0.048 2.664 0.214; C 1.295 2.279 0.428; C 1.357 1.582 1.646; H -0.228 1.089 3.132; H -1.864 2.375 1.453; H -0.419 3.237 -0.625; H 2.125 2.491 -0.228; H 2.243 1.162 2.096; C -2.144 -0.526 -1.505; C -2.591 0.342 -0.482; C -2.529 -0.355 0.735; C -2.044 -1.657 0.468; C -1.835 -1.766 -0.918; H -2.096 -0.293 -2.560; H -2.926 1.358 -0.619; H -2.809 0.028 1.704; H -1.906 -2.444 1.195; H -1.474 -2.639 -1.436; C 1.263 -2.271 -0.556; C 2.141 -1.571 0.303; C 2.639 -0.459 -0.398; C 2.040 -0.441 -1.670; C 1.200 -1.574 -1.773; H 0.740 -3.185 -0.316; H 2.419 -1.867 1.305; H 3.338 0.268 -0.017; H 2.227 0.284 -2.449; H 0.621 -1.854 -2.639"}}, {"species": "CO", "name": "carbon monoxide", "formula": "CO", "smiles": "[C-]#[O+]", "spin": "singlet"}], "run_times": ["search over shapes, conformers and spins, with the learned potential OrbMol-v2, 3 runs (2 to 33 atoms): 11 to 317 s each on 4 vCPUs (AMD EPYC, Intel Xeon).", "PBE0-D3(BJ) relaxations and vibrations, in the DFT code, 2 runs (31 to 33 atoms): 228 to 661 s each on 16 vCPUs (AMD EPYC).", "single points in four functionals, with PBE0's charges and bond orders, in the DFT code, 2 runs (31 to 33 atoms): 197 to 405 s each on 16 vCPUs (AMD EPYC).", "PBE0-D3(BJ) relaxations and vibrations, in the DFT code (2 atoms): 6 s on 4 vCPUs (AMD EPYC).", "single points in four functionals, with PBE0's charges and bond orders, in the DFT code (2 atoms): 9 s on 4 vCPUs (AMD EPYC).", "PBE0 single points without and with spin–orbit coupling, in the DFT code, 2 runs (31 to 33 atoms): 23 to 46 s each on 16 vCPUs (AMD EPYC).", "CCSD(T) in a triple-zeta basis, and MP2 in a quadruple-zeta one, in the DFT code, 2 runs (31 to 33 atoms): 103 to 110 s each on one H200.", "PBE0 single points without and with spin–orbit coupling, in the DFT code (2 atoms): 3 s on 4 vCPUs (AMD EPYC).", "CCSD(T) in a triple-zeta basis, and MP2 in a quadruple-zeta one, in the DFT code (2 atoms): 3 s on 4 vCPUs (AMD EPYC).", "PBE0-D3(BJ) single points of the two unrelaxed fragments, in the DFT code (31 atoms): 34 s on 16 vCPUs (AMD EPYC)."]}